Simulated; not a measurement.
{"formula": "Ca2Cu3AgAs4", "space_group": "P-4m2", "property": "plasma frequency and Fermi velocity", "method": {"name": "r²SCAN", "program": "The DFT code and BoltzTraP2 26.3.1", "known_error": "In our tests on 28 metals, its plasma frequencies missed the measured ones by 13% in the median and were mostly too high, most of all in the magnets Fe and FeSn, at 1.7 and 2.6 times the measured."}, "notes": ["BoltzTraP2 interpolated the bands from 720 irreducible k-points. The sums over the Fermi surface are at 300 K, without spin–orbit coupling. The plasma frequency is Drude's, unscreened. All electrons are taken to have one mean free path λ, which isn't calculated. Correlations that make electrons heavier are left out."], "structure": {"cell": {"a": 4.204, "c": 10.44}, "sites": [["Ca", "2g", 0, 0.5, 0.2482], ["Cu", "1a", 0, 0, 0], ["Cu", "2g", 0, 0.5, 0.6267], ["Ag", "1b", 0.5, 0.5, 0], ["As", "1c", 0.5, 0.5, 0.5], ["As", "1d", 0, 0, 0.5], ["As", "2g", 0, 0.5, 0.8522]], "relaxed_in": "r²SCAN", "starting_structure": "a calculated one from the Alexandria database"}, "values": {"plasma_frequency_eV": 4.26, "rms_fermi_velocity_1e5_m_per_s": 6.29, "resistivity_times_mean_free_path_1e-16_ohm_m2": 19.2, "lowest_plasma_frequency_eV": 2.22, "highest_plasma_frequency_eV": 4.97, "resistivity_times_mean_free_path_along_best_axis_1e-16_ohm_m2": 14.4, "resistivity_times_mean_free_path_along_worst_axis_1e-16_ohm_m2": 57.7}, "ground_state": {"method": "r²SCAN", "program": "dft", "energy_above_hull_meV_per_atom": 48, "magnetic_order": "none"}, "notes_on_the_results": {"notes": ["The plasma frequency is 4.97 eV in the ab plane and 2.22 along c, with a root mean square of 4.26. On their own k-mesh, these sums have 0.32 states per eV and atom at the Fermi level.", "The resistivity times λ is 14.4 × 10⁻¹⁶ Ω m² in the ab plane and 57.7 along c, with a harmonic mean of 19.2."]}, "run_times": {"this_property": ["r²SCAN single point with band energies (10 atoms, 256 k-points, bands at 50 k-points): 23 s on 4 vCPUs (AMD EPYC).", "r²SCAN single point with band energies, 6 runs (10 atoms, 256 k-points): from 27 s (bands at 126 k-points) to 60 s (bands at 320 k-points) on 16 vCPUs (Intel Xeon), summing to 4.5 min.", "BoltzTraP2, band interpolation and Boltzmann transport, 4 runs (10 atoms, 6 bands): from 5 s (50 irreducible k-points) to 8 s (720 irreducible k-points) on 4 vCPUs (AMD EPYC), summing to 27 s.", "Together these used 75 vCPU-minutes."]}}